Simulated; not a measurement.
{"subject": "Segregation of Cl in place of Ni to the Σ11 (113)[1-10] symmetric tilt boundary of NiSi2 (fluorite)", "series": ["Guests in place of Ni at the Σ11 (113)[1-10] symmetric tilt boundary of NiSi2 (fluorite), in which the guest changes", "Cl in place of Ni at the grain boundaries of NiSi2 (fluorite), in which the boundary changes"], "method": "Plane-wave PAW r²SCAN, at a cutoff of 480 eV, with no spin–orbit coupling, zero-point energy or entropy. The periodic cell has 126 sites and one guest for every 0.72 nm² of the boundary, 8.5 Å from its images. Its size is fixed, and its second boundary, whose atoms are held, is 11.7 Å away. The learned potential PET-MAD proposed forms at the boundary from 29 starts. r²SCAN relaxed 4 of those forms, mostly the likeliest to be lowest. The perfect crystal, in a cell of 96 sites, was searched likewise. Throughout, the perfect crystal included, the guest replaces one Ni atom. It may prefer another sort of site, which isn't compared here. A guest beside a vacancy wasn't tried, and a large one may lie lower there. Relaxations ran to 0.015 eV/Å, looser than the program's default, on 5 k-points with a Gaussian smearing of 0.25 eV. Each energy is a single point on 35 k-points, at a smearing of 0.15 eV, with a search for lower electronic states, extrapolated to no smearing. In those the program solves a few k-points and interpolates to the rest, which isn't its default, and the search's trials take a coarser mesh. The other cells' meshes are about as dense. The other methods are such single points on r²SCAN's lowest structures, scaled to their own volume of NiSi2: PBEsol (390 eV, lengths × 1.0007) and RPBE (390 eV, lengths × 1.0174). Neighbours are an element's atoms up to 1.25 times as far as its nearest. A Bader charge is left out where the program warned that the basins are ill-defined. A segregation energy is a form's energy less that of the guest's lowest form in the perfect crystal, so a negative one means that the boundary binds it. Whether the guest would dissolve or precipitate isn't tested.", "known_errors": "In our tests on 6 cases in conducting compounds, twice the area moved the lowest segregation energy by 0.03 eV on average (3% of the mean size, and at most 0.05 eV), and the change in the work of separation by 0.02 eV on average (2% of the mean size, and at most 0.03 eV). Harder searches on other potentials found a form over 0.05 eV lower, in the bulk or at the boundary, in 1 of 20 random cases, and on the faces in 1 of 20. The wider cells were of NiAl, RuAl and TiN, the searches were in those, ZrN and TaN, and neither had a silicide or an antisite. ", "lab_check": "Too few measurements could be compared to pass or fail our segregation energies in conducting compounds. Against the only one, a loosely measured free energy in NiAl, r²SCAN bound the guest too strongly, by 438% of the measured size.", "clean_boundary": {"method": "r²SCAN", "crystal": "fluorite", "sigma": 11, "disorientation_deg": 50.48, "energy_J_m2": 0.734, "excess_volume_A": 0.31, "work_of_separation_J_m2": 2.15, "roomiest_hole_radius_A": 2.31, "roomiest_hole_radius_in_the_bulk_A": 2.33, "repeat_in_coincidence_cells": 1, "found_by": "A search of 2,707 trials on interatomic potentials, ranked by the learned PET-MAD, varied the grains' slide, the boundary's number of atoms and its repeat, at the crystal's composition. r²SCAN relaxed the lowest candidates, and this is the lowest of those that ended soundly, or the simplest that ties with it."}, "doubts": ["Some of these results are doubtful; see the notes after them."], "in_the_perfect_crystal": [{"form": "in place of Ni", "r²SCAN": {"site_without_the_guest": {"neighbours": "8 Si at a mean 2.33 Å", "Voronoi_volume_A3": 11.0}, "guest_off_that_site_A": 1.21, "guest_to_neighbours_A": {"Si": [2.15, 2.15, 2.44, 2.44]}, "guest_Voronoi_volume_A3": 15.1, "largest_move_of_the_host_A": 0.54, "guest_Bader_charge_e": -1.11}}], "at_the_boundary": [{"form": "off its site, 0.5 Å from the plane, with one Ni site left empty 2.2 Å away", "such_places_per_nm2": 8.31, "r²SCAN": {"site_without_the_guest": {"neighbours": "7 Si at a mean 2.31 Å", "Voronoi_volume_A3": 11.8}, "guest_off_that_site_A": 2.16, "guest_to_neighbours_A": {"Si": [2.13, 2.24], "Ni": [2.89, 3.1, 3.28, 3.41, 3.51, 3.51]}, "guest_Voronoi_volume_A3": 17.9, "largest_move_of_the_host_A": 1.3, "guest_Bader_charge_e": -0.92, "segregation_energy_eV": -2.61}}, {"form": "off its site, on the plane, with one Ni site (the roomiest) left empty 1.9 Å away", "such_places_per_nm2": 4.16, "r²SCAN": {"site_without_the_guest": {"neighbours": "8 Si at a mean 2.41 Å", "Voronoi_volume_A3": 12.5}, "guest_off_that_site_A": 1.9, "guest_to_neighbours_A": {"Si": [2.13]}, "guest_Voronoi_volume_A3": 18.3, "largest_move_of_the_host_A": 1.1, "segregation_energy_eV": -1.9}}, {"form": "off its site, 1.6 Å from the plane, with one Ni site (the tightest) left empty 1.9 Å away", "such_places_per_nm2": 8.31, "r²SCAN": {"site_without_the_guest": {"neighbours": "8 Si at a mean 2.34 Å", "Voronoi_volume_A3": 11.1}, "guest_off_that_site_A": 1.9, "guest_to_neighbours_A": {"Si": [2.21, 2.55], "Ni": [2.26]}, "guest_Voronoi_volume_A3": 18.6, "largest_move_of_the_host_A": 1.58, "guest_Bader_charge_e": -0.79, "segregation_energy_eV": -1.07}}], "lowest_form": {"segregation_energy_eV": {"r²SCAN": -2.61, "PBEsol": -2.37, "RPBE": -2.31}, "agreement": "The methods agree on the sign. In r²SCAN, PBEsol and RPBE the boundary binds the guest. They span 0.30 eV, or 11% of the largest."}, "cohesion": {"method": "The cell is parted at the weakest cut that was found for the clean boundary (others may be as weak) by 13 Å of vacuum, with a dipole correction, and relaxed. The change in the work of separation is the guest's energy on the faces less that in its lowest form at the boundary (Rice and Wang's measure), so a positive one strengthens it and a negative one embrittles it. This is ideal brittle parting, with no plasticity, and it matters only as far as the guest gathers there. r²SCAN relaxed 5 of the potential's forms on the faces.", "lab_check": "Too few measurements could be compared to pass or fail our changes to cohesion in conducting compounds. r²SCAN had the right sign for 0 of 2 guests that mechanical tests find to strengthen NiAl's boundaries, or for 2 of 2 with the guest left where the cut finds it. No other compound was checked.", "with_the_guest_in_its_lowest_form_on_or_just_under_either_face": {"form": "1.6 Å beyond the outermost plane of a face that ends in Ni and Si, with one Ni site left empty 2.6 Å away", "r²SCAN": {"site_without_the_guest": {"neighbours": "5 Si at a mean 2.29 Å"}, "guest_off_that_site_A": 2.65, "guest_to_neighbours_A": {"Si": [2.05]}, "largest_move_of_the_host_A": 0.93, "guest_Bader_charge_e": -0.78, "change_in_work_function_eV": 0.04, "segregation_energy_eV": -6.31}, "change_in_work_of_separation_eV_per_guest": {"r²SCAN": -3.7, "PBEsol": -3.28, "RPBE": -3.44}, "at_this_coverage": {"r²SCAN": {"J_m2": -0.82, "percent_of_the_clean_work": -38.2}}, "agreement": "The methods agree on the sign. In r²SCAN, PBEsol and RPBE it lowers the work of separation of the boundary. They span 0.42 eV, or 11% of the largest."}, "with_the_guest_left_where_that_cut_finds_it": {"form": "1.4 Å beyond the outermost plane of a face that ends in Ni and Si, with one Ni site left empty 4.5 Å away", "r²SCAN": {"site_without_the_guest": {"neighbours": "5 Si at a mean 2.29 Å"}, "guest_off_that_site_A": 4.46, "guest_to_neighbours_A": {"Si": [2.24], "Ni": [2.29]}, "largest_move_of_the_host_A": 0.25, "guest_Bader_charge_e": -0.67, "change_in_work_function_eV": 0.03, "segregation_energy_eV": -5.84}, "change_in_work_of_separation_eV_per_guest": {"r²SCAN": -3.23, "PBEsol": -2.85, "RPBE": -2.9}, "at_this_coverage": {"r²SCAN": {"J_m2": -0.72, "percent_of_the_clean_work": -33.4}}, "agreement": "The methods agree on the sign. In r²SCAN, PBEsol and RPBE it lowers the work of this parting, which isn't the easiest. They span 0.38 eV, or 12% of the largest."}}, "structure": {"about": "The lowest form at the boundary, relaxed in r²SCAN, in Å, from the guest outwards. The boundary is normal to z.", "cell": [[5.713, -6.316, 0.0], [5.713, 6.316, 0.0], [0.0, 0.0, 23.364]], "atoms": "Cl 0.00 0.00 0.00; Si -0.35 -1.41 1.55; Si 2.11 0.46 0.59; Si -0.41 -0.20 -2.68; Ni -2.38 -0.66 -1.51; Si 1.72 1.70 -1.59; Si -2.96 0.45 0.57; Ni 1.51 -0.65 2.63; Si -2.29 1.68 -1.55; Ni 1.66 2.78 0.53; Si -0.37 3.26 -0.77; Ni -2.24 -0.63 2.50; Si 1.57 -2.95 -0.82; Ni -0.28 2.13 -2.78; Ni -0.28 -3.45 0.58; Si 1.55 1.68 2.68; Si -2.10 -2.90 -0.83; Si -0.39 -0.05 3.68; Ni -2.28 2.90 0.55; Si 1.47 -1.71 -2.98; Si 1.65 -2.86 1.90; Si -2.24 1.71 2.64; Si -0.29 3.40 1.85; Si 3.90 -1.13 0.53; Si 3.35 -0.12 -2.43; Si -2.30 -2.93 1.86; Si -4.14 -1.45 -0.32; Si -2.26 -1.85 -3.43; Ni -0.36 2.26 3.89; Ni -0.40 -1.32 -4.71; Si -0.30 -4.66 -1.54; Si -0.36 1.00 -4.86; Si -4.27 -0.14 -2.62; Si 3.45 -0.12 3.64; Ni 3.55 2.22 -2.84; Si 1.55 -1.86 4.49; Si 1.58 2.74 -4.05; Ni 1.55 -4.11 -2.85; Si -2.30 -1.81 4.43; Si -0.38 -4.62 2.65; Si -2.24 2.72 -4.03; Si -0.32 -3.55 -4.10; Si -4.21 -0.14 3.55; Si -0.40 4.42 -3.33; Ni 3.45 2.24 3.91; Ni -0.42 5.59 -1.35; Ni 3.37 -1.32 -4.51; Ni -0.39 -1.28 5.69; Ni 1.54 -4.11 3.89; Si 0.33 -5.84 0.57; Si 3.47 0.99 -4.82; Si -0.36 1.05 5.92; Si 1.54 2.79 5.13; Si 1.52 -0.75 -5.81; Ni -0.45 5.68 2.41; Si -0.36 -3.54 5.12; Si -2.27 2.77 5.12; Si -0.38 4.52 4.38; Si -2.32 -0.75 -5.84; Ni -4.22 -1.32 -4.62; Ni 1.56 1.57 -6.01; Si -4.18 1.01 -4.86; Ni -2.26 1.57 -6.03; Ni 3.45 -1.29 5.70; Si 3.45 1.02 5.90; Si 1.53 -0.73 6.88; Si -0.38 -2.52 -6.62; Ni -4.21 -1.28 5.67; Si -2.30 -0.72 6.87; Si -4.17 1.01 5.89; Ni 1.55 1.58 7.08; Ni -2.27 1.58 7.08; Si -0.37 2.10 -7.30; Ni -0.37 -4.78 -6.05; Si 1.51 3.82 -6.60; Si 3.39 -2.48 -6.54; Si -0.43 5.56 -5.79; Si -0.38 -2.48 7.65; Ni 1.51 -1.95 -7.83; Si 1.57 0.40 -8.09; Si 3.44 2.10 -7.30; Ni -2.31 -1.95 -7.83; Si -2.25 0.41 -8.11; Ni -0.36 -4.72 7.08; Si 1.53 -4.22 -7.31; Si -0.37 2.11 8.36; Si 1.52 3.84 7.64; Si 3.43 -2.49 7.66; Si -0.37 5.60 6.88; Ni -0.42 4.36 -7.79; Si -0.42 -1.41 -9.07; Ni 1.52 -1.94 8.87; Ni -0.31 0.93 -9.22; Si 3.44 2.11 8.36; Si 1.57 0.41 9.15; Ni -2.30 -1.94 8.86; Si -2.25 0.41 9.15; Si 1.54 -4.21 8.36; Si 3.39 -1.41 -9.07; Ni -0.38 4.38 8.87; Ni 3.50 0.93 -9.22; Si -0.34 -5.93 -8.11; Si -4.24 -1.41 -9.07; Ni -4.12 0.93 -9.22; Si -0.41 -1.41 10.12; Ni -0.31 0.93 10.26; Si -0.51 3.19 -9.83; Si 1.40 -3.12 -9.83; Si -2.41 -3.12 -9.83; Si 3.40 -1.41 10.12; Ni 3.50 0.93 10.26; Si -0.34 -5.90 9.15; Si -4.22 -1.41 10.13; Ni -4.12 0.93 10.26; Si -0.98 -0.08 -11.16; Si 0.96 1.42 -11.16; Si -0.51 3.19 10.88; Si 1.40 -3.12 10.88; Ni -0.53 -2.54 -11.16; Si 2.83 -0.08 -11.16; Si -2.41 -3.12 10.88; Si -2.85 1.42 -11.16; Ni 1.38 3.78 -11.16; Ni 3.28 -2.54 -11.16; Si -4.79 -0.08 -11.16; Si -0.95 -4.90 -11.16"}, "notes_on_the_results": {"doubts": ["A form that counts at the boundary moves three or more of the host's atoms by over 0.6 Å in this narrow cell, so its energy may depend on the coverage. "]}, "run_times": ["relaxations with the learned potential PET-MAD, which propose the guest's sites, 3 runs (96 to 126 atoms): 83 to 392 s each on 16 vCPUs (Intel Xeon).", "r²SCAN relaxation, 20 runs (96 to 126 atoms): 52 to 1,624 s each on 8 vCPUs (AMD EPYC, Intel Xeon).", "r²SCAN single point, with a search for lower electronic states, in the DFT code, 2 runs (96 atoms): 416 to 860 s each on 8 vCPUs (AMD EPYC, Intel Xeon).", "PBEsol stresses of the perfect crystal, for its lattice, in the DFT code (3 atoms): 6 s on 16 vCPUs (AMD EPYC).", "PBEsol single point, with a search for lower electronic states, in the DFT code, 2 runs (96 atoms): 196 to 225 s each on 8 vCPUs (Intel Xeon).", "RPBE stresses of the perfect crystal, for its lattice, in the DFT code (3 atoms): 6 s on 16 vCPUs (AMD EPYC).", "RPBE single point, with a search for lower electronic states, in the DFT code, 2 runs (96 atoms): 199 to 258 s each on 8 vCPUs (AMD EPYC, Intel Xeon).", "r²SCAN single point, with a search for lower electronic states, in the DFT code, 2 runs (126 atoms): 40 to 53 s each on one H200.", "r²SCAN single point, with a search for lower electronic states, in the DFT code, 4 runs (126 atoms): 352 to 566 s each on 16 vCPUs (AMD EPYC).", "PBEsol single point, with a search for lower electronic states, in the DFT code (126 atoms): 229 s on 16 vCPUs (AMD EPYC).", "PBEsol single point, with a search for lower electronic states, in the DFT code, 3 runs (126 atoms): 15 to 24 s each on one H200.", "RPBE single point, with a search for lower electronic states, in the DFT code (126 atoms): 218 s on 16 vCPUs (AMD EPYC).", "RPBE single point, with a search for lower electronic states, in the DFT code, 3 runs (126 atoms): 16 to 22 s each on one H200.", "r²SCAN single point, with a search for lower electronic states, in the DFT code, 2 runs (126 atoms): 41 to 47 s each on one H100.", "r²SCAN relaxation, 2 runs (126 atoms): 11 to 12 s each on one H100.", "PBEsol single point, with a search for lower electronic states, in the DFT code (126 atoms): 21 s on one H100.", "RPBE single point, with a search for lower electronic states, in the DFT code (126 atoms): 22 s on one H100."]}